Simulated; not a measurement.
{"formula": "SrCd3O4", "space_group": "Cmmm", "property": "refractive index and optical absorption", "method": {"name": "r²SCAN by independent particles, moved to HSE06's gap, without excitons, local fields, phonons or spin–orbit coupling", "program": "dft", "known_error": "In our tests on 54 crystals with direct gaps over 1.2 eV, it missed the refractive index measured below the gap by 3% on average, while Abbe numbers were about a quarter too high, and absorption near the edge was often only half the measured."}, "notes": ["The onsets share the error of HSE06's gap. In our tests on 31 oxides and halides of Zn, Cd, Ga, In, Ge, Sn or Sb, HSE06's gap was nearly always narrower than the measured one, by 0.55 eV on average.", "The remaining notes are on the crystal's structure and ground state.", "The gap of an oxide of Zn, Cd, In or tetravalent Sn in r²SCAN is often half the real one."], "caution": "Some of these results are doubtful; see the notes after them.", "structure": {"cell": {"a": 6.768, "b": 9.601, "c": 3.43}, "sites": [["Sr", "2a", 0, 0, 0], ["Cd", "2b", 0.5, 0, 0], ["Cd", "4f", 0.25, 0.25, 0.5], ["O", "4h", 0.2612, 0, 0.5], ["O", "4i", 0, 0.2567, 0]], "relaxed_in": "r²SCAN", "starting_structure": "a calculated one, made by putting other elements into a structure from the Materials Project or the Crystallography Open Database and relaxing it with the learned potential PET-OMat"}, "values": {"refractive_index_at_long_wavelengths": 2.18, "electronic_permittivity": 4.74, "refractive_index_at_589_nm": 2.37, "refractive_index_at_589_nm_by_polarisation": {"along a": 2.38, "along b": 2.37, "along c": 2.36}, "birefringence_at_long_wavelengths": 0.015, "birefringence_at_589_nm": 0.02, "abbe_number": null, "onset_of_direct_absorption_at_1_per_μm_eV": 2.21, "onset_above_band_gap_eV": 0.78, "onset_of_direct_absorption_at_10_per_μm_eV": 3.28, "direct_absorption_at_589_nm_per_μm": 0.48, "efficiency_of_an_ideal_solar_cell_0.5_μm_thick_by_direct_absorption_percent": 11.4}, "ground_state": {"method": "r²SCAN", "program": "dft", "energy_above_hull_meV_per_atom": 22, "magnetic_order": "none"}, "notes_on_the_results": {"notes": ["Every transition is moved up by 0.77 eV, which makes the least direct gap 1.44 eV, as in HSE06. That is also its band gap, to within 0.02 eV.", "The transition across r²SCAN's least direct gap, at Γ, is forbidden or nearly so: its Kane energy 2|p|²/m is under 0.01 eV. The first transition at that point whose mean Kane energy is 1 eV or more lies 0.85 eV higher.", "Direct absorption that is under 1 per μm, but can still matter in a thick piece, begins at the least direct gap of 1.44 eV.", "Some polarisation reaches 1 per μm at 2.10 eV, and at 2.24 eV all of them do, a spread of 0.14 eV. By axis, it is first reached at 2.10 eV along a, 2.24 eV along b and 2.24 eV along c.", "Up to 8 eV, the mean ε₂, smoothed by 0.1 eV, has a peak of 4.4 at 7.2 eV.", "Light of 589 nm lies above the direct gap, so the index there is the real part of a complex one, which we haven't tested and which can change fast with the wavelength. The mean index rises by 0.1239 from 656 to 486 nm, for an Abbe number of 11.1, which doesn't count, since the crystal absorbs at or near those wavelengths.", "Sunlight (AM1.5G) offers 31.8 mA/cm² above the band gap of 1.43 eV, of which a film 500 nm thick on a mirror, with no reflection at its front, absorbs 11.2. With only the radiative loss of a perfect absorber with that gap, a film's efficiency would be 11.4%. That is as uncertain as the absorption near the edge.", "The shift exceeds the gap that it corrects, so the strength of the absorption near the edge is uncertain."]}, "run_times": {"this_property": ["HSE06 single point with band energies (8 atoms, 128 k-points, bands at 1 k-point): 15 s on 16 vCPUs (Intel Xeon).", "r²SCAN single point with independent-particle optics (8 atoms, 288 k-points, 72-point k-mesh for the optics, 77 bands, k·p interpolation between the k-points): 79 s on 4 vCPUs (Intel Xeon).", "r²SCAN single point with independent-particle optics (8 atoms, 288 k-points, 1 k-point for the optics, 16 empty bands): 20 s on 4 vCPUs (Intel Xeon).", "Together these used 11 vCPU-minutes."]}}